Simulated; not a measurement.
{"formula": "NiRu3Ir12", "space_group": "P4/mmm", "property": "magnetic ground state among collinear orders", "method": {"name": "r²SCAN", "program": "dft", "known_error": "On metals of V to Ni other than oxides and halides in our tests, it told rightly whether a magnet has a net moment or is an antiferromagnet in 82 of 96, made strong magnets' net moments 14% too large on average, and gave moments to 13 of 22 that have no magnetic order. Its competing phases and elements may have used any of our builds. Put on one zero, their energies agreed within 0.13 meV per atom in nine of ten, but about one magnetic run in fifty ended in another state."}, "notes": ["The moments are spins alone, and a site's is that within a sphere whose radius is about 0.4 of its atom's shortest bond.", "A label such as Ru1 counts that element's sites, in the structure's order.", "The values with spin–orbit coupling rest on a further run, with no atom moved and the spins started along c. All the others leave it out.", "Plain r²SCAN's moments in the antiferromagnetic metals that we tested were about right where the measured ones are large, but 1 to 2 μB too high where those are about 2 μB or less. Plain r²SCAN also gives moments, small or large, to many metals that have no magnetic order."], "caution": "Some of these results are doubtful; see the notes after them.", "values": {"magnetic_order": "antiferromagnetic", "kind_of_order_is_decided_in_this_method": true, "net_moment_μB_per_formula_unit": 0.0, "site_moments_μB": {"Ni": [0.6, -0.6], "Ru1": [0.04, -0.04]}, "with_spin_orbit": {"sizes_of_spin_moments_μB": {"Ni": 0.56}}, "without_it_on_the_same_k_points": {"sizes_of_spin_moments_μB": {"Ni": 0.65}}, "list_of_orders": [{"order": "the ground state's order (spins opposed in half of the Ni–Ni pairs at 3.81 Å and none at 15.28 Å)", "energy_meV_per_magnetic_atom": -4.1}, {"order": "spins opposed in half of the Ni–Ni pairs at 3.81 Å and all at 15.28 Å", "energy_meV_per_magnetic_atom": -2.3}, {"order": "parallel spins (0.4 μB on Ni and 0.1 μB on Ir)", "energy_meV_per_magnetic_atom": 0}, {"order": "spins opposed in none of the Ni–Ni pairs at 3.81 Å and all at 15.28 Å (0.2 μB on Ir)", "energy_meV_per_magnetic_atom": 0.0}]}, "structure": {"cell": {"a": 3.813, "c": 15.285}, "sites": [["Ni", "1a", 0, 0, 0], ["Ru", "1b", 0, 0, 0.5], ["Ru", "2g", 0, 0, 0.2453], ["Ir", "1c", 0.5, 0.5, 0], ["Ir", "1d", 0.5, 0.5, 0.5], ["Ir", "2h", 0.5, 0.5, 0.2501], ["Ir", "4i", 0, 0.5, 0.1245], ["Ir", "4i", 0, 0.5, 0.3746]], "relaxed_in": "r²SCAN", "starting_structure": "a calculated one from the Alexandria database"}, "ground_state": {"method": "r²SCAN", "program": "dft", "energy_above_hull_meV_per_atom": 17}, "notes_on_the_results": {"notes": ["By their coarse meshes of k-points, the list's energies can be several meV off.", "Spins are opposed in half of the Ni–Ni pairs at 3.81 Å and in all at 5.39 Å. The spins form alternating (100) layers, 3.8 Å apart.", "This is the lowest state found from seven collinear starts. The list's distances and energies, per Ni, are from rougher runs with fewer k-points, on the structure relaxed from parallel spins. With the two compared states relaxed and with the full k-points, this state lies 5.1 meV per Ni below parallel spins. The list leaves out further states, from +3.9 up."]}}